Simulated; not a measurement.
{"formula": "Mg14ZnMnO16", "space_group": "Pmmm", "property": "band gap", "method": {"name": "HSE06, without phonons or spin–orbit coupling", "program": "dft", "known_error": "In our tests on eight chalcogenides of divalent manganese, HSE06 missed the measured gap by 0.3 eV on average, and was about 1 eV too narrow in the one oxide."}, "notes": ["Excitations within a partly filled d shell can absorb light far below this gap.", "The remaining notes are on the crystal's structure and ground state.", "r²SCAN+U can choose the wrong magnetic order, or give one to a crystal that really has none."], "structure": {"cell": {"a": 4.229, "b": 8.45, "c": 8.464}, "sites": [["Mg", "1a", 0, 0, 0], ["Mg", "1e", 0, 0.5, 0], ["Mg", "2o", 0.5, 0.2497, 0], ["Mg", "2p", 0.5, 0.2475, 0.5], ["Mg", "2s", 0.5, 0, 0.2498], ["Mg", "2t", 0.5, 0.5, 0.2479], ["Mg", "4u", 0, 0.2487, 0.2488], ["Zn", "1c", 0, 0, 0.5], ["Mn", "1g", 0, 0.5, 0.5], ["O", "1b", 0.5, 0, 0], ["O", "1d", 0.5, 0, 0.5], ["O", "1f", 0.5, 0.5, 0], ["O", "1h", 0.5, 0.5, 0.5], ["O", "2m", 0, 0.2494, 0], ["O", "2n", 0, 0.2448, 0.5], ["O", "2q", 0, 0, 0.245], ["O", "2r", 0, 0.5, 0.2426], ["O", "4v", 0.5, 0.25, 0.2508]], "relaxed_in": "r²SCAN+U (U = 1.7 eV on Mn)", "starting_structure": "a calculated one from the Materials Project"}, "values": {"band_gap_eV": 3.87, "gap_type": null, "least_direct_gap_eV": null, "sizes_of_the_largest_moments_within_atomic_spheres_μB": {"Mn": 4.15}}, "ground_state": {"method": "r²SCAN+U", "program": "dft", "energy_above_hull_meV_per_atom": 13, "band_gap_eV": 3.04, "magnetic_order": "antiferromagnetic"}, "notes_on_the_results": {"notes": ["Whether the gap is direct is left open, since the calculated cell, of 64 atoms, is nearly 32 copies of a smaller one, whose bands it folds together."]}, "run_times": {"this_property": ["HSE06 single point with band energies (64 atoms, 8 k-points, bands at 4 k-points, spin-polarised): 50 s on 32 vCPUs (AMD EPYC)."]}}